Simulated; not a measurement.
{"formula": "Sr2CaRhO6", "space_group": "P2_1/c", "property": "altermagnetism and spin splitting", "method": {"name": "r²SCAN", "program": "dft", "known_error": "Its classing of a given order agreed with a second analysis for all 137 antiferromagnets in our tests, and r²SCAN overstated the largest splitting by 40% in the one metal that we set against photoemission (Yang et al., arXiv:2405.12575)."}, "notes": ["These values belong to the calculated collinear order, which may well not be the real one, and another order would have others.", "A mean splitting is over a k-mesh with points where symmetry allows no splitting, which in our tests made it typically 5% too low, and can hide most of a small one.", "The remaining notes are on the crystal's structure and ground state.", "r²SCAN can choose the wrong magnetic order, or give one to a crystal that really has none."], "caution": "Some of these results are doubtful; see the notes after them.", "values": {"is_altermagnet": true, "largest_spin_moment_within_a_sphere_μB": 1.27, "wave_type": "d", "mean_splitting_in_the_top_1_eV_of_filled_states_eV": 0.023, "mean_splitting_in_the_bottom_1_eV_of_empty_states_eV": 0.011, "largest_splitting_in_those_filled_states_eV": 0.13, "is_clearly_below_other_sorts_of_order": false, "best_other_order_less_best_altermagnet_meV_per_magnetic_atom": -0.5}, "structure": {"cell": {"a": 5.735, "b": 5.843, "c": 9.931, "beta": 124.85}, "sites": [["Sr", "4e", 0.26, 0.045, 0.75], ["Ca", "2a", 0, 0, 0], ["Rh", "2d", 0.5, 0, 0.5], ["O", "4e", 0.1938, 0.0223, 0.2718], ["O", "4e", 0.2701, 0.6895, 0.0391], ["O", "4e", 0.3582, 0.2306, 0.0441]], "relaxed_in": "r²SCAN", "starting_structure": "a calculated one from the Alexandria database"}, "ground_state": {"method": "r²SCAN", "program": "dft", "energy_above_hull_meV_per_atom": 0, "magnetic_order": "antiferromagnetic"}, "notes_on_the_results": {"notes": ["In the calculated order, spins are parallel out to 5.73 Å, and opposed in all of the Rh–Rh pairs at 5.76 Å and in all at 5.79 Å. The real crystal's pattern can be another.", "It is an altermagnet, of d-wave type. No translation or inversion takes one spin's atoms to the other's, but a twofold screw rotation does. So the two spins' bands are split, with a sign that changes across two surfaces through Γ. Of the orders that were searched, the best that isn't an altermagnet lies within 1 meV per Rh of it, which is too close to rank. That compares the best order of each sort on the structure and k-points of the search's rougher runs, and so leaves out what each gains by relaxing. The two oppose about the same shares of the near pairs of spins, so a list of orders by those shares may show them as one. An order that alternates from cell to cell is no altermagnet. For each of the 7 distinct ways to double the cell, the one that is most like this order was also run, with no atom moved from this order's own relaxed structure. The lowest of those, which alternates across the (110) planes, lies within 1 meV per Rh of it, which is too close to rank. The energy that is given for the best other order counts the lowest of the doubled cells too.", "The splittings leave out spin–orbit coupling, and are between each band and the same band of the other spin at its k-point. The largest splitting found in the top 1 eV of the filled states is 0.13 eV, between −0.74 and −0.61 eV from the valence top, at a point near k = (0.25, 0.36, 0.05). Bands are paired in order of energy, which understates a splitting where they cross. Here k is in the reciprocal axes of the conventional cell.", "The remaining notes are on the crystal's structure and ground state.", "Without a U, the gap in r²SCAN of a compound with moments on an open d shell can be several times too narrow.", "The ground state leaves out spin–orbit coupling, which is strong on Rh, and can change or remove the moments, and with them the order and any gap."]}, "run_times": {"this_property": ["r²SCAN single point, 8 runs (spin-polarised): from 19 s to 35 s (both of those: 40 atoms, 32 k-points) on 16 vCPUs (AMD EPYC), summing to 3.6 min."]}}